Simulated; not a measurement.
{"formula": "Co2Pt9Zn", "space_group": "P4/mmm", "property": "relaxed structure and formation energy", "method": {"name": "r²SCAN", "program": "our DFT code", "known_error": "On magnetic metals in our tests, it missed measured formation enthalpies by 0.08 eV per atom and volumes by 2% on average. Its competing phases and elements may have used any of our builds. Put on one zero, their energies agreed within 0.13 meV per atom in nine of ten, but about one magnetic run in fifty ended in another state."}, "notes": ["A learned potential took the relaxation's first steps, and DFT finished it. No distortion of lower symmetry was looked for, except any that an order of spins or orbitals brings, so the crystal may be unstable against one.", "The values with spin–orbit coupling rest on a further run, with no atom moved and the spins started along c. All the others leave it out. In our tests on six compounds, our DFT code and VASP differed by 0.01 eV per atom on average in the coupling's effect on the formation energy.", "The hull is built from a list of measured and predicted phases of these elements, in the same method. Most of those were relaxed by a learned potential and then loosely by DFT, which in a few left the potential's cell as it was.", "In our tests the cohesive energies of 22 transition metals missed by 0.4 eV per atom on average, and a compound carries its elements' errors in proportion.", "The states at the Fermi level are averaged over about 0.1 eV.", "A label such as Pt1 counts that element's sites, in the structure's order.", "The formation energy is relative to ferromagnetic fcc Co (lower in r²SCAN than its usual form), fcc Pt and hcp Zn.", "Our list of phases has no other structure of this formula, so none was compared.", "r²SCAN puts the magnetic metals Cr, Fe and Co too low in energy beside many of their compounds, so one that has been made can seem unstable, most of all where that element is among its competing phases. In our tests, the formation energies of CoSb, Co₂P, Zr₂Co, HfCo₂, FeGe, FeSi and Cr₃Si lay about 0.1 to 0.2 eV per atom above measured ones, but those of Pt's alloys with Cr or Fe (CrPt₃, FePt, FePt₃ and Fe₃Pt) lay about as far below.", "r²SCAN can give a metal moments that are too large, or that the real one lacks, and can choose the wrong order."], "values": {"formation_energy_eV_per_atom": -0.213, "energy_above_hull_meV_per_atom": 0, "cohesive_energy_eV_per_atom": 5.38, "band_gap_eV": 0.0, "states_at_fermi_level_per_eV_per_atom": 0.79, "unenhanced_sommerfeld_coefficient_mJ_per_K2_per_mol_of_atoms": 1.86, "density_g_per_cm3": 18.41, "volume_Å3_per_atom": 14.58, "magnetic_order": "ferromagnetic", "kind_of_order_is_decided_in_this_method": true, "net_moment_μB_per_formula_unit": 5.86, "formation_energy_with_spin_orbit_eV_per_atom": -0.195, "band_gap_with_spin_orbit_eV": 0.0, "states_at_fermi_level_with_spin_orbit_per_eV_per_atom": 0.78, "dimensions_of_bonding": 3, "is_polar": false, "nearest_neighbours_Å": {"Co–Pt": 2.72, "Pt–Pt": 2.73, "Pt–Zn": 2.74}, "neighbours": {"Co": "12 Pt (4 at 2.72 and 8 at 2.74 Å) [cuboctahedron]", "Pt1": "4 Zn at 2.74 Å and 8 Pt at 2.76 Å [cuboctahedron]", "Pt2": "8 Pt (4 at 2.73 and 4 at 2.74 Å) and 4 Co at 2.74 Å [cuboctahedron]", "Pt3": "8 Pt at 2.73 Å and 4 Co at 2.74 Å [cuboctahedron]", "Pt4": "2 Co at 2.72 Å, 8 Pt (2 at 2.73, 4 at 2.74 and 2 at 2.76 Å) and 2 Zn at 2.76 Å [cuboctahedron]", "Zn": "12 Pt (4 at 2.74 and 8 at 2.76 Å) [cuboctahedron]"}, "shortest_distances_of_other_pairs_Å": {"Co–Zn": 3.87, "Co–Co": 3.88, "Zn–Zn": 3.88}, "lowest_mixture_of_other_formulas": [{"formula": "CoPt6Zn", "space_group": "P4/mmm", "share_of_atoms": 0.667, "formation_energy_eV_per_atom": -0.255, "structure_is_from": "Alexandria"}, {"formula": "Co2Pt7", "space_group": "Fmmm", "share_of_atoms": 0.25, "formation_energy_eV_per_atom": -0.123, "structure_is_by_analogy": true}, {"formula": "CoPt2", "space_group": "I4/mmm", "share_of_atoms": 0.083, "formation_energy_eV_per_atom": -0.152, "structure_is_from": "Alexandria"}], "energy_above_that_mixture_meV_per_atom": 0}, "structure": {"cell": {"a": 3.88, "c": 11.62}, "sites": [["Co", "2g", 0, 0, 0.333], ["Pt", "1c", 0.5, 0.5, 0], ["Pt", "2e", 0, 0.5, 0.5], ["Pt", "2h", 0.5, 0.5, 0.3341], ["Pt", "4i", 0, 0.5, 0.1687], ["Zn", "1a", 0, 0, 0]], "relaxed_in": "r²SCAN", "before_relaxation": {"source": "a calculated one from the Alexandria database", "space_group": "P4/mmm", "cell": {"a": 3.898, "c": 11.739}, "sites": [["Co", "2g", 0, 0, 0.3337], ["Pt", "1c", 0.5, 0.5, 0], ["Pt", "2e", 0, 0.5, 0.5], ["Pt", "2h", 0.5, 0.5, 0.335], ["Pt", "4i", 0, 0.5, 0.1702], ["Zn", "1a", 0, 0, 0]]}}, "run_times": {"relaxation_and_ground_state": ["The learned potential PET-OMat, first guess at the structure, which DFT may not use (12 atoms): 11 s on 4 vCPUs (AMD EPYC).", "Our DFT code, r²SCAN single point, 4 runs (12 atoms): from 16 s (256 k-points, light settings) to 54 s (256 k-points, spin-polarised, light settings) on 4 vCPUs (Intel Xeon), summing to 2.1 min.", "Our DFT code, r²SCAN single point, 14 runs (spin-polarised): from 21 s (24 atoms, 128 k-points, light settings) to 55 s (48 atoms, 64 k-points, light settings) on 16 vCPUs, summing to 8.4 min.", "Our DFT code, r²SCAN relaxation, 4 runs (spin-polarised): from 27 s (12 atoms, 256 k-points, 5 steps) to 75 s (24 atoms, 324 k-points, 4 steps) on 16 vCPUs (Intel Xeon), summing to 3.0 min.", "Our DFT code, r²SCAN single point with band energies (12 atoms, 648 k-points, bands at 126 k-points, spin-polarised): 76 s on 16 vCPUs (Intel Xeon).", "Our DFT code, r²SCAN single point with density of states (12 atoms, 128 k-points, 1,024-point k-mesh for the density of states, spin-polarised): 35 s on 16 vCPUs (Intel Xeon).", "Our DFT code, r²SCAN+SOC single point with density of states (12 atoms, 128 k-points, 1,024-point k-mesh for the density of states): 66 s on 16 vCPUs (Intel Xeon).", "Together these used 4.0 vCPU-hours."]}}